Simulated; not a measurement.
{"formula": "ScTaSi2O8", "space_group": "I-4m2", "property": "phonon spectrum", "method": {"name": "harmonic phonons by finite displacements in r²SCAN", "program": "The DFT code for the forces and phonopy 4.13 for the interpolation, with our own scripts for the force constants and sums", "known_error": "In our tests of r²SCAN on insulators without moments, the highest optical frequency at Γ, without any longitudinal shift, was typically 1.3% from the measured one (91 crystals) and the entropy at 298 K 1.2% (62), with nine in ten within about 6 and 4%, but one soft polar mode was 30% too low."}, "notes": ["The force constants are from frozen waves at 4 distinct wavevectors, on a superlattice that is at least 10 Å across.", "The LO–TO splitting is from Born charges and ε∞ found by perturbation theory with r²SCAN.", "The optical frequencies at Γ are without the shift of the longitudinal modes.", "The sums over the modes are given whether or not the crystal survives to each temperature, and leave out anharmonicity and thermal expansion.", "An instability between the calculated wavevectors could be missed, as could a weak one to a uniform strain.", "The Debye temperature is that of a Debye spectrum with the same mean frequency, and can lie far from the usual one, which rests on the sound waves.", "The dispersion's lines are in the reciprocal axes of the conventional cell, and run from Γ up to the wave that doubles the primitive cell. A point with * is interpolated, which is least sure for the lowest branches, and can make a real mode imaginary. At ζ = 0 the longitudinal modes have their shift for that direction.", "Wavevectors q are in the reciprocal axes of the conventional cell.", "The values leave out spin–orbit coupling.", "The remaining notes are on the crystal's structure and ground state.", "In a wide-gap oxide of Ti, V, Nb, Ta, Mo or W, the gap in r²SCAN is typically 0 to 15% below the measured edge of absorption, by our tests."], "values": {"has_imaginary_modes": false, "highest_frequency_cm-1": 1129, "optical_frequencies_at_gamma_cm-1": [142, 210, 214, 214, 214, 214, 267, 271, 275, 275, 313, 381, 381, 387, 387, 414, 427, 427, 432, 432, 551, 551, 574, 599, 644, 870, 870, 937, 937, 953, 958, 993, 1049], "highest_longitudinal_frequency_at_gamma_cm-1": 1121, "frequencies_at_zone_boundary_cm-1": {"q = (0, 0, 1)": [101, 101, 148, 210, 210, 219, 257, 267, 267, 273, 285, 285, 321, 339, 345, 362, 362, 364, 383, 383, 424, 424, 492, 553, 568, 568, 621, 640, 867, 867, 943, 943, 951, 960, 1060, 1086], "q = (1/2, 0, 1/2)": [111, 152, 163, 166, 187, 200, 216, 242, 270, 278, 304, 310, 317, 318, 357, 361, 364, 386, 396, 408, 469, 472, 487, 505, 521, 545, 630, 686, 876, 915, 926, 932, 964, 976, 993, 1113], "q = (1/2, 1/2, 0)": [116, 143, 177, 184, 195, 243, 250, 252, 254, 270, 273, 298, 325, 329, 338, 355, 357, 369, 377, 380, 487, 488, 492, 514, 520, 563, 624, 650, 898, 907, 955, 957, 967, 991, 1037, 1046]}, "dispersion_cm-1": {"(ζ, 0, 0)": {"ζ = 0": [0, 0, 0, 142, 210, 214, 214, 214, 216, 267, 271, 275, 313, 351, 381, 385, 387, 414, 425, 427, 427, 432, 461, 551, 551, 574, 599, 644, 870, 937, 937, 953, 958, 993, 1042, 1049], "ζ = 1/2*": [79, 107, 165, 180, 196, 228, 239, 244, 260, 266, 282, 290, 312, 338, 341, 358, 370, 380, 383, 399, 431, 478, 490, 529, 561, 562, 619, 649, 869, 920, 938, 949, 964, 987, 1038, 1066], "ζ = 1": [101, 101, 148, 210, 210, 219, 257, 267, 267, 273, 285, 285, 321, 339, 345, 362, 362, 364, 383, 383, 424, 424, 492, 553, 568, 568, 621, 640, 867, 867, 943, 943, 951, 960, 1060, 1086]}, "(ζ, ζ, 0)": {"ζ = 0": [0, 0, 0, 142, 210, 214, 214, 214, 216, 267, 271, 275, 313, 351, 381, 385, 387, 414, 425, 427, 427, 432, 461, 551, 551, 574, 599, 644, 870, 937, 937, 953, 958, 993, 1042, 1049], "ζ = 1/4*": [80, 99, 130, 163, 193, 223, 230, 230, 242, 266, 274, 281, 320, 344, 360, 362, 377, 388, 395, 408, 460, 471, 479, 526, 539, 572, 615, 647, 879, 926, 940, 964, 968, 981, 1043, 1047], "ζ = 1/2": [116, 143, 177, 184, 195, 243, 250, 252, 254, 270, 273, 298, 325, 329, 338, 355, 357, 369, 377, 380, 487, 488, 492, 514, 520, 563, 624, 650, 898, 907, 955, 957, 967, 991, 1037, 1046]}, "(0, 0, ζ)": {"ζ = 0": [0, 0, 0, 142, 212, 214, 214, 214, 214, 267, 271, 275, 275, 381, 381, 387, 387, 414, 427, 427, 432, 432, 453, 551, 551, 574, 618, 666, 870, 870, 937, 937, 953, 993, 1011, 1121], "ζ = 1/2*": [105, 105, 164, 164, 182, 185, 214, 214, 266, 272, 299, 301, 301, 344, 365, 365, 393, 397, 409, 409, 444, 469, 469, 518, 518, 550, 624, 683, 876, 876, 933, 933, 953, 971, 1001, 1128], "ζ = 1": [101, 101, 148, 210, 210, 219, 257, 267, 267, 273, 285, 285, 321, 339, 345, 362, 362, 364, 383, 383, 424, 424, 492, 553, 568, 568, 621, 640, 867, 867, 943, 943, 951, 960, 1060, 1086]}}, "density_of_states": {"bin_width_cm-1": 100, "percent_of_modes": [1, 12, 20, 20, 11, 8, 6, 0, 4, 14, 4, 1]}, "mean_frequency_cm-1": 486, "mean_frequency_by_element_cm-1": {"Sc": 297, "Ta": 185, "Si": 600, "O": 519}, "debye_temperature_of_the_mean_frequency_K": 932, "widest_gap_cm-1": 181, "branch_groups": [{"branches": 26, "range_cm-1": [0, 574], "kinetic_energy_percent": {"O": 65, "Si": 13, "Ta": 11, "Sc": 11}}, {"branches": 2, "range_cm-1": [599, 686], "kinetic_energy_percent": {"O": 64, "Si": 32}}, {"branches": 8, "range_cm-1": [867, 1129], "kinetic_energy_percent": {"O": 74, "Si": 26}}], "zero_point_energy_meV_per_atom": 90.4, "vibrational_free_energy_meV_per_atom": {"50 K": 90, "100 K": 90, "200 K": 84, "298 K": 73, "600 K": 7, "1000 K": -133}, "vibrational_entropy_J_per_K_mol_atoms": {"50 K": 0.4, "100 K": 2.4, "200 K": 8.2, "298 K": 13.9, "600 K": 27.5, "1000 K": 39.1}, "isochoric_heat_capacity_J_per_K_mol_atoms": {"50 K": 1.2, "100 K": 5.1, "200 K": 12.1, "298 K": 16.3, "600 K": 21.8, "1000 K": 23.7}, "isochoric_specific_heat_at_298_K_J_per_g_K": 0.478, "mean_on_site_force_constant_N_per_m": {"Sc": 268, "Ta": 485, "Si": 739, "O": 329}, "rms_displacement_along_one_axis_at_298_K_Å": {"Sc": 0.057, "Ta": 0.047, "Si": 0.053, "O": 0.072}, "rms_displacement_along_one_axis_at_0_K_Å": {"Sc": 0.038, "Ta": 0.025, "Si": 0.038, "O": 0.053}, "rms_displacement_by_axis_at_298_K_Å": {"Sc": {"c": 0.058, "perpendicular to c": 0.057}, "Ta": {"c": 0.045, "perpendicular to c": 0.048}, "Si": {"c": 0.046, "perpendicular to c": 0.056}, "O": {"c": 0.063, "perpendicular to c": 0.075}}}, "structure": {"cell": {"a": 6.485, "c": 5.909}, "sites": [["Sc", "2a", 0, 0, 0], ["Ta", "2c", 0, 0.5, 0.25], ["Si", "2b", 0, 0, 0.5], ["Si", "2d", 0, 0.5, 0.75], ["O", "8i", 0.1928, 0, 0.6751], ["O", "8i", 0.3187, 0, 0.0613]], "relaxed_in": "r²SCAN", "starting_structure": "a calculated one from the Alexandria database"}, "ground_state": {"method": "r²SCAN", "program": "dft", "energy_above_hull_meV_per_atom": 35, "magnetic_order": "none"}, "notes_on_the_results": {"notes": ["The zone's boundary is listed only where a wave doubles the cell. The softest mode there has 63% of its kinetic energy on Ta, 17% on O and 10% on Si, and moves the atoms mostly perpendicular to c. Ta moves furthest."]}, "run_times": {"this_property": ["r²SCAN single point, 17 runs (12 atoms, 128 k-points): 14 to 26 s each on 4 vCPUs (Intel Xeon), summing to 6.6 min.", "r²SCAN single point, 38 runs (24 atoms): from 6 s to 17 s (both of those: 64 k-points) on 16 vCPUs, summing to 6.2 min.", "r²SCAN DFPT permittivity and Born charges with their ground state (12 atoms, 72 k-points, further k-points of its own for the field's response): 20 s on 4 vCPUs (Intel Xeon).", "phonopy, phonon spectrum and thermal properties from given force constants (12 atoms): 13 s on 4 vCPUs (Intel Xeon).", "phonopy, phonon density of states from given force constants (12 atoms): 7 s on 4 vCPUs (Intel Xeon).", "phonopy, phonon dispersion from given force constants (12 atoms): 2 s on 4 vCPUs (Intel Xeon).", "Together these used 2.1 vCPU-hours."]}}